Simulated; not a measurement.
{"formula": "Fe3AlC", "space_group": "R-3m", "property": "phonon spectrum", "method": {"name": "harmonic phonons by finite displacements in r²SCAN", "program": "The DFT code for the forces and phonopy 4.13 for the interpolation, with our own scripts for the force constants and sums", "known_error": "In our tests on crystals that r²SCAN makes magnetic metals, the highest optical frequency at Γ, without any longitudinal shift, was typically 4% from the measured one and at worst 19% (12 crystals), but it gave a stable ferromagnet (hcp Co) a large imaginary mode in two programs."}, "notes": ["The force constants are from frozen waves at 6 distinct wavevectors, on a superlattice that is at least 10 Å across.", "The electrons are smeared by 0.15 eV, which weakens any anomaly that comes from the Fermi surface.", "The sums over the modes are given whether or not the crystal survives to each temperature, and leave out anharmonicity, thermal expansion, the electrons' part and the spins' part.", "The k-points can move a metal's low modes far: in our tests a denser mesh raised one by half in one metal, and made a large imaginary one real in another.", "An instability that the Fermi surface causes between the calculated wavevectors could be missed, as could a weak one to a uniform strain.", "The Debye temperature is that of a Debye spectrum with the same mean frequency, and can lie far from the usual one, which rests on the sound waves.", "The dispersion's lines are in the reciprocal axes of the conventional cell, and run from Γ up to the wave that doubles the primitive cell. A point with * is interpolated, which is least sure for the lowest branches, and can make a real mode imaginary.", "Wavevectors q are in the reciprocal axes of the conventional cell.", "The remaining notes are on the crystal's structure and ground state.", "r²SCAN puts the magnetic metals Cr, Fe and Co too low in energy beside many of their compounds, so one that has been made can seem unstable, most of all where that element is among its competing phases.", "r²SCAN can give a metal moments that are too large, or that the real one lacks, and can choose the wrong order."], "values": {"has_imaginary_modes": false, "highest_frequency_cm-1": 748, "optical_frequencies_at_gamma_cm-1": [200, 200, 209, 238, 245, 250, 250, 296, 296, 659, 659, 703], "frequencies_at_zone_boundary_cm-1": {"q = (0, 1/2, 1)": [105, 144, 149, 169, 175, 198, 221, 236, 271, 280, 284, 387, 662, 729, 741], "q = (0, 0, 3/2)": [114, 114, 181, 191, 202, 202, 256, 293, 293, 306, 306, 419, 700, 720, 720], "q = (1/2, 0, 1/2)": [120, 136, 153, 160, 176, 189, 199, 239, 242, 266, 287, 332, 656, 681, 748]}, "dispersion_cm-1": {"(ζ, 0, 0)": {"ζ = 0": [0, 0, 0, 200, 200, 209, 238, 245, 250, 250, 296, 296, 659, 659, 703], "ζ = 3/8*": [92, 99, 166, 167, 186, 193, 235, 248, 253, 270, 291, 301, 670, 692, 723], "ζ = 3/4*": [110, 130, 175, 176, 192, 199, 221, 265, 269, 284, 294, 361, 689, 705, 738], "ζ = 9/8*": [107, 123, 176, 183, 187, 203, 220, 266, 282, 296, 297, 368, 693, 717, 723], "ζ = 3/2": [105, 144, 149, 169, 175, 198, 221, 236, 271, 280, 284, 387, 662, 729, 741]}, "(ζ, ζ, 0)": {"ζ = 0": [0, 0, 0, 200, 200, 209, 238, 245, 250, 250, 296, 296, 659, 659, 703], "ζ = 1/6*": [63, 83, 138, 176, 195, 198, 237, 239, 257, 273, 290, 292, 665, 685, 714], "ζ = 1/4*": [88, 109, 158, 182, 188, 194, 230, 234, 266, 270, 286, 316, 667, 706, 725], "ζ = 1/3*": [98, 129, 154, 170, 184, 217, 220, 228, 271, 273, 280, 349, 666, 721, 735], "ζ = 1/2": [105, 144, 149, 169, 175, 198, 221, 236, 271, 280, 284, 387, 662, 729, 741]}, "(0, 0, ζ)": {"ζ = 0": [0, 0, 0, 200, 200, 209, 238, 245, 250, 250, 296, 296, 659, 659, 703], "ζ = 3/8*": [71, 71, 110, 197, 197, 204, 214, 253, 253, 261, 294, 294, 669, 669, 712], "ζ = 3/4": [108, 108, 170, 192, 192, 192, 193, 267, 267, 295, 295, 317, 693, 693, 722], "ζ = 9/8*": [114, 114, 182, 184, 197, 197, 234, 285, 285, 302, 302, 387, 712, 713, 713], "ζ = 3/2": [114, 114, 181, 191, 202, 202, 256, 293, 293, 306, 306, 419, 700, 720, 720]}}, "density_of_states": {"bin_width_cm-1": 40, "percent_of_modes": [0, 1, 8, 9, 18, 13, 15, 11, 3, 2, 0, 0, 0, 0, 0, 0, 5, 8, 7]}, "mean_frequency_cm-1": 313, "mean_frequency_by_element_cm-1": {"Fe": 219, "Al": 243, "C": 668}, "debye_temperature_of_the_mean_frequency_K": 601, "widest_gap_cm-1": 237, "branch_groups": [{"branches": 12, "range_cm-1": [0, 419], "kinetic_energy_percent": {"Fe": 73, "Al": 25}}, {"branches": 3, "range_cm-1": [656, 748], "kinetic_energy_percent": {"C": 92}}], "zero_point_energy_meV_per_atom": 58.3, "vibrational_free_energy_meV_per_atom": {"50 K": 58, "100 K": 57, "200 K": 46, "298 K": 27, "600 K": -68, "1000 K": -251}, "vibrational_entropy_J_per_K_mol_atoms": {"50 K": 1.0, "100 K": 5.2, "200 K": 14.6, "298 K": 22.1, "600 K": 37.5, "1000 K": 49.7}, "isochoric_heat_capacity_J_per_K_mol_atoms": {"50 K": 2.9, "100 K": 9.8, "200 K": 17.0, "298 K": 20.2, "600 K": 23.4, "1000 K": 24.4}, "isochoric_specific_heat_at_298_K_J_per_g_K": 0.488, "mean_on_site_force_constant_N_per_m": {"Fe": 194, "Al": 98, "C": 328}, "rms_displacement_along_one_axis_at_298_K_Å": {"Fe": 0.07, "Al": 0.08, "C": 0.062}, "rms_displacement_along_one_axis_at_0_K_Å": {"Fe": 0.041, "Al": 0.053, "C": 0.049}, "rms_displacement_by_axis_at_298_K_Å": {"Fe": {"c": 0.07, "perpendicular to c": 0.07}, "Al": {"c": 0.091, "perpendicular to c": 0.075}, "C": {"c": 0.061, "perpendicular to c": 0.062}}}, "structure": {"cell": {"a": 5.303, "c": 6.837}, "sites": [["Fe", "9d", 0.5, 0, 0.5], ["Al", "3b", 0, 0, 0.5], ["C", "3a", 0, 0, 0]], "relaxed_in": "r²SCAN", "starting_structure": "a calculated one from the Materials Project"}, "ground_state": {"method": "r²SCAN", "program": "dft", "energy_above_hull_meV_per_atom": 118, "magnetic_order": "antiferromagnetic"}, "notes_on_the_results": {"notes": ["The zone's boundary is listed only where a wave doubles the cell. The softest mode there has 100% of its kinetic energy on Fe. Fe moves furthest.", "The forces are those of its calculated antiferromagnetic order at 0 K.", "The remaining notes are on the crystal's structure and ground state.", "The crystal's relaxation began in space group Pm-3m with 5 atoms in the primitive cell, and didn't keep that symmetry."]}, "run_times": {"this_property": ["r²SCAN single point, 30 runs (spin-polarised): from 16 s (10 atoms, 10×10×10 k-mesh) to 2.1 min (20 atoms, 500 k-points) on 16 vCPUs (AMD EPYC), summing to 33 min.", "phonopy, phonon spectrum and thermal properties from given force constants (5 atoms): 2 s on 4 vCPUs (Intel Xeon).", "phonopy, phonon density of states from given force constants (5 atoms): 1 s on 4 vCPUs (Intel Xeon).", "phonopy, phonon dispersion from given force constants (5 atoms): 1 s on 4 vCPUs (Intel Xeon).", "Together these used 8.8 vCPU-hours."]}}